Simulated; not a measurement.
{"formula": "C6H8BrN3O2", "space_group": "P2_1/c", "property": "orbital make-up of the electronic states", "method": {"name": "r²SCAN+rVV10, with Löwdin's projections of the states", "program": "our DFT code", "known_error": "In our tests on 61 crystals, our DFT code and VASP agreed within 0.05 eV on a centre and 1 point on a share nine times in ten, but another choice of orbitals often changes a share by 10 to 60% of itself, and typically moves a centre by 0.1 eV, or by 0.3 for an early metal's d and 0.7 for a metal's p."}, "notes": ["Our DFT code projects the states on free atoms' orbitals, made orthogonal by Löwdin's method, and our own script averages over energy, so counts and shares are approximate.", "A shell's centre is the mean energy of the middle 80% of its filled states, over all its element's atoms, and its marks are the means around their 10% and 90% points. Its count includes its share of the bonds, so a formally empty shell has one too.", "Energies are from the valence-band top, and states are counted down to −12 eV. A shell may have gaps between its marks, so its centre is a mean and needn't be a level. Weight in a distant band can pull a mark far out, and the centre too.", "The shares of the highest filled and the lowest empty state are means over any states that are degenerate with them. Those within 0.3 eV can differ, since a flatter band nearby can outweigh that state.", "The rest of the states lies in shells that aren't named, such as most elements' outer s, or in no orbital, as between the atoms.", "These states are calculated without spin–orbit coupling, which would split Br 4p.", "The remaining notes are on the crystal's structure and ground state.", "In a crystal of molecules, the gap in r²SCAN+rVV10 was typically 35 to 45% narrower than by G₀W₀ in our tests."], "caution": "Some of these results are doubtful; see the notes after them.", "structure": {"cell": {"a": 11.888, "b": 10.81, "c": 6.178, "beta": 97.64}, "sites": [["C", "4e", 0.0646, 0.0879, 0.2591], ["C", "4e", 0.1351, 0.5253, 0.7726], ["C", "4e", 0.181, 0.7176, 0.7928], ["C", "4e", 0.2796, 0.6509, 0.7852], ["C", "4e", 0.3203, 0.0797, 0.2434], ["C", "4e", 0.3563, 0.0853, 0.0185], ["H", "4e", 0.0439, 0.1192, 0.09], ["H", "4e", -0.014, 0.0661, 0.3231], ["H", "4e", 0.1055, 0.1648, 0.3527], ["H", "4e", 0.1735, 0.6832, 0.3042], ["H", "4e", 0.2715, 0.1615, 0.2745], ["H", "4e", 0.3965, 0.0765, 0.3633], ["H", "4e", 0.4034, 0.0044, -0.0215], ["H", "4e", 0.4046, 0.1689, -0.0005], ["O", "4e", 0.3998, 0.6882, 0.2952], ["O", "4e", 0.4716, 0.6258, 0.8129], ["N", "4e", 0.0926, 0.6395, 0.7862], ["N", "4e", 0.2494, 0.5273, 0.773], ["N", "4e", 0.3899, 0.6974, 0.7985], ["Br", "4e", 0.2237, 0.0916, 0.7914]], "relaxed_in": "r²SCAN+rVV10", "starting_structure": "a measured one from the Crystallography Open Database"}, "values": {"filled_shells": {"C 2p": {"electrons_per_atom": 2.8, "centre_eV": -5.06, "lower_mark_eV": -9.2, "upper_mark_eV": -1.3}, "H 1s": {"electrons_per_atom": 0.7, "centre_eV": -5.42, "lower_mark_eV": -10.3, "upper_mark_eV": -2.8}, "O 2p": {"electrons_per_atom": 4.4, "centre_eV": -3.27, "lower_mark_eV": -8.2, "upper_mark_eV": -1.0}, "N 2p": {"electrons_per_atom": 2.9, "centre_eV": -5.24, "lower_mark_eV": -9.8, "upper_mark_eV": -1.1}, "Br 4p": {"electrons_per_atom": 5.1, "centre_eV": -1.65, "lower_mark_eV": -4.5, "upper_mark_eV": -0.8}}, "shares_within_0.3_eV_of_the_valence_band_top_percent": {"C 2p": 65, "O 2p": 15, "N 2p": 11, "Br 4p": 4, "H 1s": 4, "the rest": 1}, "shares_within_0.3_eV_of_the_conduction_band_bottom_percent": {"O 2p": 40, "N 2p": 32, "C 2p": 23, "H 1s": 1, "the rest": 3}, "shares_of_the_highest_filled_state_percent": {"C 2p": 66, "O 2p": 17, "N 2p": 11, "H 1s": 3, "Br 4p": 1, "the rest": 1}, "shares_of_the_lowest_empty_state_percent": {"O 2p": 42, "N 2p": 32, "C 2p": 20, "H 1s": 2, "the rest": 4}}, "ground_state": {"method": "r²SCAN+rVV10", "program": "our DFT code", "energy_above_hull_meV_per_atom": 410, "magnetic_order": "none"}, "notes_on_the_results": {"notes": ["What a shell has below the lowest energy that is counted, as in the 2s bands of N, O and F, is left out, so its count can be short. That limit may run through a band here, so the marks and centres of H 1s may depend on it.", "The remaining notes are on the crystal's structure and ground state.", "Its volume ends 8% smaller than in the measured structure from which it began. The calculation leaves out thermal and zero-point expansion."]}, "run_times": {"this_property": ["Our DFT code, r²SCAN+rVV10 single point with density of states (80 atoms, 36 k-points, 225-point k-mesh for the density of states): 2.5 min on 16 vCPUs (Intel Xeon)."]}}